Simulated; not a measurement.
{"formula": "BaPtSn2Ge", "space_group": "I4mm", "property": "Mössbauer parameters", "of": {"nucleus": "119Sn"}, "method": {"name": "r²SCAN", "program": "dft", "known_error": "In our tests its isomer shifts missed 27 measured ones by 0.12 mm/s on average, and its splittings were typically a quarter off, and too large for tin(II)."}, "notes": ["The parameters are for atoms at rest. Velocities are for the γ ray of 23.87 keV. The splitting has the sign of eQVzz, for the excited level's tabulated quadrupole moment Q of −132 mb (Stone, IAEA, INDC(NDS)-0833, 2021).", "The isomer shift is against CaSnO₃ or SnO₂, from the density at the nucleus by a straight line that is fitted to the measured shifts of 27 sites. How well it ranks similar crystals hasn't been tested.", "Spin–orbit coupling is left out, which can move the gradients at and beside Pt and Sn. In our tests it moved some heavy elements' by next to nothing, and Bi's in Bi₂Se₃ by over half."], "structure": {"cell": {"a": 4.81, "c": 10.888}, "sites": [["Ba", "2a", 0, 0, 0], ["Pt", "2a", 0, 0, 0.3568], ["Sn", "4b", 0, 0.5, 0.2434], ["Ge", "2a", 0, 0, 0.5838]], "relaxed_in": "r²SCAN", "starting_structure": "a calculated one from the Open Quantum Materials Database"}, "values": {"sites": {"Sn": {"isomer_shift_mm_per_s": 2.18, "quadrupole_splitting_mm_per_s": -1.62, "Vzz_1e21_V_per_m2": 19.4, "asymmetry": 0.23, "Vzz_axis": "at right angles to c"}}}, "ground_state": {"method": "r²SCAN", "program": "dft", "energy_above_hull_meV_per_atom": 1, "magnetic_order": "none"}, "notes_on_the_results": {"notes": ["By Löwdin's projections, Sn's valence shell holds 1.45 s and 2.53 p electrons, of which the p orbital along the axis of Vzz holds 0.69 electrons, and the two across it 0.92 each on average. These counts move charge from anions to cations, so they compare only between sites with like neighbours, and to about 0.03 electron. In our tests such counts followed large changes of a gradient, but not always those of about 10%. In a few test crystals an s electron was worth about +3.6 mm/s of shift, and a p electron −0.4."]}, "run_times": {"this_property": ["r²SCAN single point with electric field gradients, 2 runs (5 atoms): 34 s (1,600 k-points) and 53 s (3,200 k-points) on 4 vCPUs (AMD EPYC).", "r²SCAN single point (5 atoms, 800 k-points): 22 s on 4 vCPUs (AMD EPYC).", "Together these used 7.3 vCPU-minutes."]}}